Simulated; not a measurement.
{"formula": "NbNiB2", "space_group": "Pnma", "property": "optical response and colour of a metal", "method": {"name": "r²SCAN", "program": "dft", "known_error": "In our tests on 21 metals, its reflectance near 633 nm missed the measured one by 4 percentage points in the median, but by 19 to 28 in copper, TiN and AuAl₂, and in an earlier test by 38 in VN."}, "notes": ["The spectrum is that of independent particles, without local fields or spin–orbit coupling. The free electrons' damping isn't calculated, but taken as 0.1 eV. The transitions between bands are smeared by 0.1 eV, and their lifetimes, which would smooth peaks and dips, are left out.", "A reflectance is a flat surface's at normal incidence, and the colour is that of its mirror reflection in daylight. They and ε are means over polarisations. The film is free-standing and has that mean ε, and the sunlight is AM1.5G. The sphere is far smaller than the wavelength, and a value for a range is a mean over photon energy.", "The lowest plasmon is taken as the first energy at which ε₁ rises through zero with an ε₂ under 2, or under 5 if that zero is sharp. The strongest peak of energy loss can lie far higher. Over 8 eV ε₁ often grazes zero, so the plasmon can be many eV wide, and another zero could have counted. Its energy hasn't been tested against measurement."], "structure": {"cell": {"a": 5.997, "b": 3.125, "c": 8.159}, "sites": [["Nb", "4c", 0.1321, 0.25, 0.1326], ["Ni", "4c", 0.4997, 0.25, 0.885], ["B", "4c", 0.1724, 0.25, 0.8314], ["B", "4c", 0.2391, 0.25, 0.4233]], "relaxed_in": "r²SCAN", "starting_structure": "a calculated one from the Materials Project"}, "values": {"unscreened_plasma_energy_of_free_electrons_eV": 2.99, "least_unscreened_plasma_energy_over_polarisations_eV": 1.99, "polarisation_of_plasmon_and_onset": "along a", "lowest_plasmon_eV": 22.99, "interband_onset_eV": null, "reflectance_percent": {"450 nm": 45, "550 nm": 53, "633 nm": 55, "650 nm": 56}, "permittivity_at_633_nm": {"ε1": 1.8, "ε2": 23}, "interband_ε2": {"0.5 eV": 74, "0.75 eV": 55, "1 eV": 40, "1.25 eV": 28, "1.5 eV": 31, "2 eV": 23, "3 eV": 14, "5 eV": 11}, "colour_CIELAB": {"L*": 78, "a*": 0, "b*": 7, "C*": 7}, "sunlight_absorbed_by_an_opaque_piece_percent": 44, "daylight_through_a_10_nm_film_percent": 23, "width_of_hyperbolic_range_eV": 0.0, "absorption_of_a_small_sphere_in_water_um2_per_um3": {"400 to 700 nm": 14, "700 to 1350 nm": 4.2}, "mean_interband_ε2_from_800_to_2500_nm": 43}, "ground_state": {"method": "r²SCAN", "program": "dft", "energy_above_hull_meV_per_atom": 0, "magnetic_order": "none"}, "notes_on_the_results": {"notes": ["The free electrons' plasma energy is 2.99 eV (3.7 along a, 3.0 along b and 2.0 along c). The plasmon is given for light polarised along a, where the crystal conducts best. That polarisation's ε₁ first rises through zero at 0.82 eV, but with an ε₂ of 43 that is too damped to count as a plasmon. The lowest zero that is sharp, or has little loss, is the plasmon at 22.99 eV.", "Up to 8 eV, the mean ε₂ of the transitions between bands has a local peak of 74 at 0.5 eV. For light polarised along a, the ε₂ of the transitions between bands is already over 1 at 0.3 eV, the lowest energy that is looked at, so no onset is given. A clear window, in which it stays under 1 just above the plasmon, is looked for only where the plasmon lies under 5 eV.", "At 633 nm, by axis, ε is −2.4 + 23i along a, −0.41 + 20i along b and 8.3 + 26i along c. Depending on the polarisation, it reflects 58% along a, 54% along b and 54% along c, a contrast of 4 points.", "The absorption of a small sphere of it in water has no strong, clear peak between 0.5 and 5 eV, but rises to 43 μm² per μm³ by 5 eV. The sphere's plasmon needs ε₁ near −3.5 and a small ε₂.", "From 0.3 eV, the lowest energy that is looked at, to 1.38 eV, ε₁ is negative for one polarisation and positive for another, and that is the widest of several such stretches. But to count as hyperbolic it has to be larger in size than ε₂ in both, and no such range is 0.05 eV wide. Within that stretch it comes nearest at 0.30 eV, where ε is −54 + 109i along a, −17 + 90i along b and 48 + 72i along c."]}, "run_times": {"this_property": ["r²SCAN single point with independent-particle optics (16 atoms, 396 k-points, 93 empty bands): 24 min on 4 vCPUs (AMD EPYC)."]}}